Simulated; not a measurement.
{"formula": "Au2TeS", "space_group": "Cm", "property": "Bader charges", "method": {"name": "r²SCAN+rVV10, with Bader's analysis of the density", "program": "our DFT code", "known_error": "In our tests on over 100 crystals, our DFT code's and VASP's mean charges of an element differed by 0.01 e in the median, and by about 0.3 e at most, in perchlorates, where our DFT code's match a calculation with all the electrons."}, "notes": ["Sites are numbered by element in the order of the structure's list, and are given only where an element's atoms differ by 0.05 e or more.", "A Bader charge is not an oxidation state: in a salt it's usually smaller, and in an alloy it also counts how the atoms share the space.", "Our own script averages the atoms' charges, and gives any maximum of the density on a bond between two like atoms of a non-metal or metalloid to those atoms.", "Electrons between the atoms, as in an electride, count as an atom's unless the density has a maximum there.", "The values leave out spin–orbit coupling."], "caution": "The crystal's structure or ground state is in some doubt; see the notes after the results.", "values": {"mean_charges_e": {"Au": 0.02, "Te": 0.35, "S": -0.39}, "charges_of_unlike_sites_e": {"Au1": 0.06, "Au2": -0.02}, "mean_basin_volumes_Å3": {"Au": 24.0, "Te": 27.0, "S": 21.5}}, "structure": {"cell": {"a": 8.349, "b": 3.752, "c": 6.425, "beta": 106.37}, "sites": [["Au", "2a", 0, 0, 0], ["Au", "2a", 0.5007, 0, 0.5346], ["Te", "2a", 0.6725, 0, 0.2565], ["S", "2a", 0.3514, 0, 0.7906]], "relaxed_in": "r²SCAN+rVV10", "starting_structure": "a calculated one from the Open Quantum Materials Database"}, "ground_state": {"method": "r²SCAN+rVV10", "program": "our DFT code", "energy_above_hull_meV_per_atom": 25, "magnetic_order": "none"}, "notes_on_the_results": {"notes": ["The remaining notes are on the crystal's structure and ground state.", "The ground state's bands, in r²SCAN+rVV10, touch or overlap only slightly, and that functional can close a real gap."]}, "run_times": {"this_property": ["Our DFT code, r²SCAN+rVV10 single point with Bader charges (4 atoms, 2,400 k-points): 21 s on 16 vCPUs (AMD EPYC)."]}}